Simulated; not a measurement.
{"formula": "C36H24N6O8S4Zn2", "space_group": "P-1", "property": "band gap", "method": {"name": "HSE06, without phonons or spin–orbit coupling, but for the values that name the coupling", "program": "dft", "known_error": "In our tests on 150 semiconductors to which it gave 1 to 4 eV, HSE06 missed the measured gap by 0.3 eV on average, and was up to about 1 eV too narrow in ionic ones."}, "notes": ["Coordinates of k are in the reciprocal axes of the conventional cell."], "structure": {"cell": {"a": 7.982, "b": 10.317, "c": 12.02, "alpha": 68.58, "beta": 76.69, "gamma": 82.31}, "sites": [["N", "2i", -0.0031, 0.4027, 0.2179], ["N", "2i", 0.275, 0.964, 0.8079], ["N", "2i", 0.3251, 0.6217, 0.5181], ["H", "2i", 0.0296, 0.1557, 0.4517], ["H", "2i", 0.0461, 0.7519, 0.0225], ["H", "2i", 0.0591, 0.8689, 0.3207], ["H", "2i", 0.0615, 0.0776, 0.8647], ["H", "2i", 0.1755, 0.027, 0.4131], ["H", "2i", 0.1391, 0.3761, 0.4708], ["H", "2i", 0.1849, 0.5487, 0.2592], ["H", "2i", 0.2382, 0.3022, 0.2184], ["H", "2i", 0.2811, 0.5972, 0.9559], ["H", "2i", 0.3714, 0.8899, 0.5501], ["H", "2i", 0.4194, 0.804, 0.3864], ["H", "2i", 0.4781, 0.8513, 0.7396], ["Zn", "2i", 0.3867, 0.9515, 0.9465], ["C", "2i", 0.0339, 0.7088, 0.9552], ["C", "2i", 0.0601, 0.0678, 0.6889], ["C", "2i", 0.076, 0.0463, 0.4857], ["C", "2i", 0.1152, 0.2623, 0.0938], ["C", "2i", 0.1425, 0.5698, 0.8312], ["C", "2i", 0.1265, 0.0391, 0.7923], ["C", "2i", 0.1479, 1.0172, 0.5974], ["C", "2i", 0.1236, 0.3218, 0.1791], ["C", "2i", 0.1648, 0.6228, 0.9183], ["C", "2i", 0.2004, 0.4725, 0.4485], ["C", "2i", 0.2268, 0.568, 0.331], ["C", "2i", 0.2526, 0.5046, 0.5385], ["C", "2i", 0.2599, 0.1697, 0.0575], ["C", "2i", 0.2999, 0.9356, 0.6163], ["C", "2i", 0.3087, 0.6895, 0.3068], ["C", "2i", 0.3595, 0.9126, 0.7216], ["C", "2i", 0.355, 0.7102, 0.4037], ["C", "2i", 0.3516, 0.7951, 0.1825], ["O", "2i", 0.2267, 0.0931, 0.0048], ["O", "2i", 0.2829, 0.7911, 0.0989], ["O", "2i", 0.4033, 0.1738, 0.0832], ["O", "2i", 0.4556, 0.884, 0.1687], ["S", "2i", 0.2179, 0.3784, 0.6879], ["S", "2i", 0.3149, 0.46, 0.7868]], "relaxed_in": "r²SCAN+rVV10", "starting_structure": "a measured one from the Crystallography Open Database"}, "values": {"band_gap_eV": 3.84, "gap_type": "direct", "valence_top_at": "zone-boundary point k = (0, 0, 0.5)", "conduction_bottom_at": "zone-boundary point k = (0, 0, 0.5)", "least_direct_gap_eV": 3.84, "band_gap_with_spin_orbit_eV": 3.84}, "ground_state": {"method": "r²SCAN+rVV10", "program": "dft", "energy_above_hull_meV_per_atom": 241, "band_gap_eV": 3.07, "magnetic_order": "none"}, "notes_on_the_results": {"notes": ["The valence bands are as high at the zone-boundary point k = (0, 0.5, 0), to within 0.01 eV.", "Spin–orbit coupling doesn't change the gap in r²SCAN on this structure, and so is taken not to change HSE06's.", "The remaining notes are on the crystal's structure and ground state.", "Its volume ends 8% smaller than in the measured structure from which it began. The calculation leaves out thermal and zero-point expansion."]}, "run_times": {"this_property": ["HSE06 single point with band energies (80 atoms, 8 k-points, bands at 5 k-points): 30 s on 32 vCPUs (AMD EPYC).", "r²SCAN single point, 2 runs (80 atoms): 11 s (12 k-points) and 23 s (45 k-points) on 16 vCPUs (AMD EPYC).", "r²SCAN single point with band energies, 2 runs (80 atoms, 12 k-points): 38 s (bands at 61 k-points) and 48 s (bands at 75 k-points) on 16 vCPUs (AMD EPYC).", "r²SCAN+SOC single point with band energies (80 atoms, 12 k-points, with a search for the band edges over many further k-points): 60 s on 16 vCPUs (AMD EPYC).", "Together these used 64 vCPU-minutes.", "Of these, the runs added for a study of the band edges with spin–orbit coupling (methods run: r²SCAN, r²SCAN+SOC) used 48 vCPU-minutes.", "A calculation may also rest on runs that weren't added for it."]}}